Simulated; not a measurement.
{"formula": "SiAsSe3", "space_group": "R-3", "property": "spin–orbit splittings at the band edges", "method": {"name": "r²SCAN with spin–orbit coupling", "program": "dft", "known_error": "In our tests on 11 semiconductors with no atom heavier than tellurium, r²SCAN's split-off energies were typically 5% under the measured ones (in Carrier and Wei, arXiv:cond-mat/0403409), while its gaps are usually too narrow, and its spin splittings have had only one test against measurement (Sakano et al., arXiv:1205.3005)."}, "notes": ["The bands, and so the gap, were made self-consistent with spin–orbit coupling, with no atom moved.", "The crystal has an inversion, which with time reversal keeps every level twofold, so no band's spins are split.", "Coordinates of k are in the reciprocal axes of the conventional cell.", "The remaining notes are on the crystal's structure and ground state.", "The gap in r²SCAN+rVV10 is typically 20 to 30% too narrow, by our tests."], "caution": "The crystal's structure or ground state is in some doubt; see the notes after the results.", "values": {"r²SCAN_gap_without_the_coupling_eV": 1.39, "r²SCAN_gap_with_the_coupling_eV": 1.37, "valence_top_at": "near k = (0.04, 0.03, 1.49)", "conduction_bottom_at": "near k = (0.29, 0.24, 0.24)", "valence_spin_splitting_meV": 0, "valence_spin_splitting_coefficient_α_eV_Å": 0, "conduction_spin_splitting_meV": 0, "conduction_spin_splitting_coefficient_α_eV_Å": 0}, "structure": {"cell": {"a": 6.425, "c": 21.658}, "sites": [["As", "6c", 0, 0, 0.1943], ["Si", "6c", 0, 0, 0.447], ["Se", "18f", -0.0115, 0.3287, 0.5893]], "relaxed_in": "r²SCAN+rVV10", "starting_structure": "a guess, made by putting other elements into a known structure and scaling its cell"}, "ground_state": {"method": "r²SCAN+rVV10", "program": "dft", "energy_above_hull_meV_per_atom": 66, "magnetic_order": "none"}, "notes_on_the_results": {"notes": ["Without the coupling, neither edge is a threefold level that lies clear of the other bands, so no split-off energy is given.", "The remaining notes are on the crystal's structure and ground state.", "The crystal's relaxation moved far from the starting structure."]}, "run_times": {"this_property": ["r²SCAN single point, 2 runs (10 atoms): 8 s (50 k-points) and 15 s (196 k-points) on 4 vCPUs (AMD EPYC).", "r²SCAN single point with band energies, 3 runs (10 atoms, 50 k-points): from 12 s (bands at 49 k-points) to 16 s (bands at 64 k-points) on 4 vCPUs (AMD EPYC), summing to 42 s.", "r²SCAN+SOC single point with band energies (10 atoms, 50 k-points, with a search for the band edges over many further k-points): 10 s on 16 vCPUs (AMD EPYC).", "Together these used 7.0 vCPU-minutes."]}}